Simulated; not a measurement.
{"formula": "C2H5Cd2N5O8S2", "space_group": "P-1", "property": "band gap", "method": {"name": "HSE06, without phonons or spin–orbit coupling, but for the values that name the coupling", "program": "dft", "known_error": "In our tests on crystals other than halides to which it gave 4 to 6 eV, HSE06 missed 14 measured band gaps by 0.4 eV on average, nearly always too narrow, and 28 edges of absorption by as much, either way."}, "notes": ["Coordinates of k are in the reciprocal axes of the conventional cell."], "values": {"band_gap_eV": 4.18, "gap_type": "indirect", "valence_top_at": "zone-boundary point k = (0.5, 0, 0.5)", "conduction_bottom_at": "Γ", "least_direct_gap_eV": 4.33, "least_direct_gap_at": "Γ", "band_gap_with_spin_orbit_eV": 4.19}, "structure": {"cell": {"a": 6.623, "b": 9.181, "c": 9.653, "alpha": 65.75, "beta": 72.8, "gamma": 70.84}, "sites": [["Cd", "2i", 0.1301, 0.2143, 0.3972], ["Cd", "2i", 0.3258, 0.3976, 0.6612], ["C", "2i", 0.2448, 0.0946, 0.9769], ["C", "2i", 0.2434, 0.3044, 0.0245], ["O", "2i", 0.0153, 0.7595, 0.3551], ["O", "2i", 0.046, 0.5006, 0.3319], ["O", "2i", 0.1957, 0.963, 0.5727], ["O", "2i", 0.2386, 0.6772, 0.6358], ["O", "2i", 0.2694, 0.6828, 0.1431], ["O", "2i", 0.3426, 0.5372, 0.4009], ["O", "2i", 0.4863, 0.8226, 0.4169], ["O", "2i", 0.4909, 0.2312, 0.3188], ["N", "2i", 0.1864, 0.0629, 0.1297], ["N", "2i", 0.1834, 0.1978, 0.1618], ["N", "2i", 0.26, 0.9936, 0.9049], ["N", "2i", 0.258, 0.4568, 0.9972], ["N", "2i", 0.2825, 0.2462, 0.9075], ["H", "2i", 0.1155, 0.9719, 0.2114], ["H", "2i", 0.263, 0.8741, 0.9707], ["H", "2i", 0.2389, 0.4933, 0.0866], ["H", "2i", 0.3338, 0.0206, 0.7924], ["H", "2i", 0.3594, 0.5086, 0.9011], ["S", "2i", 0.1687, 0.6239, 0.3055], ["S", "2i", 0.3619, 0.8079, 0.5757]], "relaxed_in": "r²SCAN+rVV10", "starting_structure": "a measured one from the Crystallography Open Database"}, "ground_state": {"method": "r²SCAN+rVV10", "program": "dft", "energy_above_hull_meV_per_atom": 81, "band_gap_eV": 3.14, "magnetic_order": "none"}, "notes_on_the_results": {"notes": ["The gap with spin–orbit coupling is HSE06's, plus the 0.01 eV that the coupling adds to the gap in r²SCAN on this structure."]}, "run_times": {"this_property": ["HSE06 single point with band energies (48 atoms, 12 k-points, bands at 6 k-points): 35 s on 16 vCPUs (AMD EPYC).", "r²SCAN single point, 2 runs (48 atoms): 13 s (24 k-points) and 24 s (80 k-points) on 16 vCPUs (AMD EPYC).", "r²SCAN single point with band energies, 2 runs (48 atoms, 24 k-points): 15 s (bands at 22 k-points) and 33 s (bands at 91 k-points) on 16 vCPUs (AMD EPYC).", "r²SCAN+SOC single point with band energies (48 atoms, 24 k-points, with a search for the band edges over many further k-points): 39 s on 16 vCPUs (AMD EPYC).", "Together these used 42 vCPU-minutes.", "Of these, the runs added for a study of the band edges with spin–orbit coupling (methods run: r²SCAN, r²SCAN+SOC) used 33 vCPU-minutes.", "A calculation may also rest on runs that weren't added for it."]}}